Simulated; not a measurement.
{"formula": "KTeOF3", "space_group": "P4_2/n", "property": "phonon spectrum", "method": {"name": "harmonic phonons by finite displacements in r²SCAN", "program": "The DFT code for the forces and phonopy 4.13 for the interpolation, with our own scripts for the force constants and sums", "known_error": "In our tests of r²SCAN on insulators without moments, the highest optical frequency at Γ, without any longitudinal shift, was typically 1.3% from the measured one (91 crystals) and the entropy at 298 K 1.2% (62), with nine in ten within about 6 and 4%, but one soft polar mode was 30% too low."}, "notes": ["The force constants are from frozen waves at 6 distinct wavevectors, on a superlattice that is at least 15 Å across.", "The LO–TO splitting is from Born charges and ε∞ found by perturbation theory with r²SCAN.", "The sums over the modes are given whether or not the crystal survives to each temperature, and leave out anharmonicity and thermal expansion.", "An instability between the calculated wavevectors could be missed, as could a weak one to a uniform strain.", "The Debye temperature is that of a Debye spectrum with the same mean frequency, and can lie far from the usual one, which rests on the sound waves.", "The dispersion's lines are in the reciprocal axes of the conventional cell, and run from Γ up to the wave that doubles the primitive cell. A point with * is interpolated, which is least sure for the lowest branches, and can make a real mode imaginary. At ζ = 0 the longitudinal modes have their shift for that direction. Only the lowest and the highest modes are listed, and … stands for the rest.", "The values leave out spin–orbit coupling.", "The remaining notes are on the crystal's structure and ground state.", "The gap of a halide in r²SCAN is typically 25 to 35% too narrow, by our tests."], "values": {"has_imaginary_modes": false, "highest_frequency_cm-1": 708, "optical_frequencies_at_gamma_cm-1": [33, 33, 34, 34, 42, 42, 47, 47, 56, 58, 58, 59, 60, 60, 61, 67, 67, 67, 68, 68, 70, 81, 89, 89, 94, 97, 98, 107, 107, 109, 111, 119, 119, 120, 120, 122, 125, 130, 134, 135, 135, 140, 142, 142, 142, 144, 145, 149, 149, 150, 150, 155, 157, 162, 163, 166, 166, 170, 174, 174, 176, 176, 176, 182, 183, 189, 190, 194, 194, 196, 196, 197, 200, 202, 202, 205, 208, 208, 213, 213, 214, 216, 216, 223, 225, 233, 233, 235, 247, 292, 292, 292, 295, 301, 301, 306, 312, 348, 348, 355, 358, 366, 366, 374, 374, 374, 379, 379, 402, 402, 408, 410, 412, 426, 437, 437, 444, 445, 452, 452, 480, 480, 481, 494, 508, 516, 518, 518, 526, 542, 542, 544, 545, 674, 674, 680, 684, 684, 684, 685, 708], "frequencies_at_zone_boundary_cm-1": {"X": [23, 23, 27, 27, 33, 33, 41, 41, 49, 49, 51, 51, 56, 56, 58, 58, 59, 59, 67, 67, 73, 73, 78, 78, 84, 84, 96, 96, 100, 100, 103, 103, 107, 107, 113, 113, 116, 116, 122, 122, 131, 131, 136, 136, 139, 139, 143, 143, 144, 144, 148, 148, 152, 152, 159, 159, 163, 163, 166, 166, 168, 168, 177, 177, 179, 179, 180, 180, 191, 191, 193, 193, 197, 197, 201, 201, 203, 203, 205, 205, 211, 211, 216, 216, 216, 216, 225, 225, 234, 234, 250, 250, 292, 292, 295, 295, 302, 302, 307, 307, 354, 354, 356, 356, 365, 365, 372, 372, 379, 379, 402, 402, 408, 408, 414, 414, 428, 428, 442, 442, 452, 452, 480, 480, 492, 492, 496, 496, 518, 518, 524, 524, 543, 543, 543, 543, 677, 677, 684, 684, 685, 685, 703, 703], "Z": [25, 25, 35, 35, 42, 42, 43, 43, 45, 45, 52, 52, 54, 54, 61, 61, 61, 61, 65, 65, 71, 71, 76, 76, 86, 86, 91, 91, 93, 93, 106, 106, 112, 112, 112, 112, 120, 120, 127, 127, 136, 136, 139, 139, 140, 140, 141, 141, 146, 146, 148, 148, 150, 150, 153, 153, 164, 164, 166, 166, 169, 169, 172, 172, 179, 179, 185, 185, 188, 188, 192, 192, 196, 196, 201, 201, 205, 205, 207, 207, 209, 209, 214, 214, 221, 221, 222, 222, 233, 233, 240, 240, 293, 293, 295, 295, 302, 302, 306, 306, 348, 348, 357, 357, 363, 363, 366, 366, 375, 375, 401, 401, 403, 403, 420, 420, 439, 439, 442, 442, 450, 450, 475, 475, 481, 481, 497, 497, 531, 531, 540, 540, 541, 541, 553, 553, 674, 674, 683, 683, 683, 683, 693, 693], "M": [30, 30, 31, 31, 36, 36, 38, 38, 43, 43, 51, 51, 55, 55, 61, 61, 61, 61, 68, 68, 70, 70, 84, 84, 85, 85, 98, 98, 100, 100, 103, 103, 108, 108, 111, 111, 113, 113, 118, 118, 134, 134, 135, 135, 136, 136, 144, 144, 145, 145, 147, 147, 154, 154, 157, 157, 161, 161, 166, 166, 174, 174, 174, 174, 176, 176, 179, 179, 189, 189, 193, 193, 194, 194, 202, 202, 206, 206, 209, 209, 211, 211, 212, 212, 219, 219, 224, 224, 230, 230, 259, 259, 292, 292, 298, 298, 304, 304, 305, 305, 350, 350, 360, 360, 362, 362, 365, 365, 381, 381, 401, 401, 408, 408, 410, 410, 431, 431, 437, 437, 453, 453, 479, 479, 496, 496, 500, 500, 521, 521, 521, 521, 543, 543, 544, 544, 673, 673, 684, 684, 684, 684, 704, 704], "A": [34, 34, 34, 43, 43, 43, 44, 46, 47, 51, 51, 51, 53, 53, 57, 58, 58, 58, 72, 72, 72, 76, 79, 80, 80, 89, 96, 96, 99, 104, 105, 105, 106, 110, 115, 115, 115, 120, 120, 123, 125, 125, 125, 125, 129, 137, 141, 141, 143, 144, 155, 155, 157, 158, 160, 160, 160, 163, 164, 164, 171, 171, 173, 174, 176, 177, 179, 179, 189, 192, 192, 195, 196, 197, 205, 205, 205, 207, 207, 212, 214, 214, 214, 214, 217, 217, 218, 221, 227, 236, 246, 246, 292, 294, 294, 296, 301, 304, 304, 315, 350, 350, 355, 356, 359, 370, 370, 375, 375, 375, 375, 390, 409, 412, 418, 418, 421, 436, 436, 452, 452, 456, 457, 479, 483, 489, 498, 498, 531, 531, 534, 540, 541, 544, 544, 546, 672, 675, 683, 683, 684, 684, 697, 697], "R": [36, 36, 39, 39, 42, 42, 45, 45, 47, 47, 49, 49, 52, 52, 56, 56, 63, 63, 66, 66, 76, 76, 79, 79, 83, 83, 94, 94, 98, 98, 101, 101, 109, 109, 113, 113, 116, 116, 123, 123, 131, 131, 135, 135, 139, 139, 142, 142, 148, 148, 149, 149, 150, 150, 157, 157, 162, 162, 165, 165, 168, 168, 176, 176, 178, 178, 182, 182, 191, 191, 193, 193, 198, 198, 202, 202, 206, 206, 206, 206, 210, 210, 214, 214, 220, 220, 221, 221, 235, 235, 240, 240, 293, 293, 295, 295, 302, 302, 306, 306, 353, 353, 355, 355, 360, 360, 369, 369, 378, 378, 393, 393, 405, 405, 420, 420, 432, 432, 444, 444, 452, 452, 476, 476, 487, 487, 490, 490, 532, 532, 539, 539, 542, 542, 543, 543, 682, 682, 682, 682, 687, 687, 688, 688]}, "dispersion_cm-1": {"(ζ, 0, 0)": {"ζ = 0": [0, 0, 0, 33, 34, 34, 39, 42, 42, 47, 48, 56, 57, 58, 59, 60, 60, 61, 67, "…", 684, 684, 684, 685, 699, 708], "ζ = 1/4*": [13, 14, 27, 31, 33, 33, 35, 41, 46, 48, 49, 55, 56, 57, 58, "…", 684, 685, 685, 700, 706], "ζ = 1/2": [23, 23, 27, 27, 33, 33, 41, 41, 49, 49, 51, 51, 56, 56, 58, 58, 59, 59, 67, 67, 73, 73, 78, 78, 84, 84, 96, 96, 100, 100, "…", 543, 543, 677, 677, 684, 684, 685, 685, 703, 703]}, "(ζ, ζ, 0)": {"ζ = 0": [0, 0, 0, 33, 34, 34, 39, 42, 42, 47, 48, 56, 57, 58, 59, 60, 60, 61, 67, "…", 684, 684, 684, 685, 699, 708], "ζ = 1/4*": [17, 24, 30, 32, 34, 36, 36, 42, 43, 47, 50, 51, 53, 57, 57, "…", 684, 684, 685, 701, 705], "ζ = 1/2": [30, 30, 31, 31, 36, 36, 38, 38, 43, 43, 51, 51, 55, 55, 61, 61, 61, 61, 68, 68, 70, 70, 84, 84, 85, 85, 98, 98, 101, 101, "…", 544, 544, 673, 673, 684, 684, 684, 684, 704, 704]}, "(0, 0, ζ)": {"ζ = 0": [0, 0, 0, 33, 33, 34, 34, 42, 42, 47, 47, 56, 58, 58, 59, 60, 60, 61, 67, 67, 67, 68, 68, "…", 680, 684, 684, 684, 685, 708], "ζ = 1/4*": [15, 15, 34, 34, 36, 41, 41, 43, 44, 44, 45, 51, 56, 58, 58, 59, 61, 63, 63, 67, 67, "…", 683, 684, 684, 684, 686, 703], "ζ = 1/2": [25, 25, 35, 35, 42, 42, 43, 43, 45, 45, 52, 52, 54, 54, 61, 61, 61, 61, 65, 65, 71, 71, 76, 76, 86, 86, 91, 91, 93, 93, "…", 541, 541, 553, 553, 674, 674, 683, 683, 683, 683, 693, 693]}}, "density_of_states": {"bin_width_cm-1": 40, "percent_of_modes": [4, 13, 10, 13, 13, 11, 1, 6, 3, 5, 5, 3, 4, 5, 0, 0, 1, 4]}, "mean_frequency_cm-1": 251, "mean_frequency_by_element_cm-1": {"K": 124, "Te": 186, "O": 462, "F": 245}, "debye_temperature_of_the_mean_frequency_K": 482, "widest_gap_cm-1": 106, "branch_groups": [{"branches": 92, "range_cm-1": [0, 259], "kinetic_energy_percent": {"F": 51, "K": 26, "Te": 18}}, {"branches": 8, "range_cm-1": [292, 315], "kinetic_energy_percent": {"Te": 39, "F": 33, "O": 27}}, {"branches": 28, "range_cm-1": [348, 508], "kinetic_energy_percent": {"F": 75, "O": 13, "Te": 11}}, {"branches": 8, "range_cm-1": [516, 566], "kinetic_energy_percent": {"O": 85}}, {"branches": 8, "range_cm-1": [672, 708], "kinetic_energy_percent": {"O": 89}}], "zero_point_energy_meV_per_atom": 46.8, "vibrational_free_energy_meV_per_atom": {"50 K": 46, "100 K": 42, "200 K": 26, "298 K": 0, "600 K": -119, "1000 K": -335}, "vibrational_entropy_J_per_K_mol_atoms": {"50 K": 4.0, "100 K": 10.5, "200 K": 21.3, "298 K": 29.3, "600 K": 45.3, "1000 K": 57.6}, "isochoric_heat_capacity_J_per_K_mol_atoms": {"50 K": 6.3, "100 K": 12.4, "200 K": 18.6, "298 K": 21.4, "600 K": 23.9, "1000 K": 24.5}, "isochoric_specific_heat_at_298_K_J_per_g_K": 0.535, "mean_on_site_force_constant_N_per_m": {"K": 41, "Te": 449, "O": 240, "F": 89}, "rms_displacement_along_one_axis_at_298_K_Å": {"K": 0.168, "Te": 0.119, "O": 0.137, "F": 0.175}, "rms_displacement_along_one_axis_at_0_K_Å": {"K": 0.066, "Te": 0.039, "O": 0.062, "F": 0.076}, "rms_displacement_by_axis_at_298_K_Å": {"K": {"c": 0.14, "perpendicular to c": 0.18}, "Te": {"c": 0.125, "perpendicular to c": 0.116}, "O": {"c": 0.117, "perpendicular to c": 0.146}, "F": {"c": 0.183, "perpendicular to c": 0.17}}}, "structure": {"origin_choice": 2, "cell": {"a": 10.078, "c": 7.896}, "sites": [["K", "2a", 0.25, 0.25, 0.25], ["K", "2b", 0.25, 0.25, 0.75], ["K", "4c", 0, 0, 0], ["Te", "8g", 0.0939, 0.6192, 0.0397], ["O", "8g", 0.004, 0.0304, 0.6506], ["F", "8g", 0.0105, 0.2356, 0.3918], ["F", "8g", 0.0692, 0.256, 0.9887], ["F", "8g", 0.1055, 0.6888, 0.2796]], "relaxed_in": "r²SCAN", "starting_structure": "a measured one from the Crystallography Open Database"}, "ground_state": {"method": "r²SCAN", "program": "dft", "energy_above_hull_meV_per_atom": 0, "magnetic_order": "none"}, "notes_on_the_results": {"notes": ["The optical frequencies at Γ are without the shift of the longitudinal modes, which takes none above the highest.", "The zone's boundary is listed only where a wave doubles the cell. The softest mode there has 49% of its kinetic energy on Te, 25% on F and 20% on K. K moves furthest."]}, "run_times": {"this_property": ["r²SCAN single point (48 atoms, 16 k-points): 28 s on 4 vCPUs (Intel Xeon).", "r²SCAN single point, 170 runs: from 10 s (48 atoms, 16 k-points) to 62 s (96 atoms, 8 k-points) on 16 vCPUs, summing to 87 min.", "r²SCAN DFPT permittivity and Born charges with their ground state (48 atoms, 3×3×3 k-mesh, further k-points of its own for the field's response): 33 s on 16 vCPUs (AMD EPYC).", "phonopy, phonon spectrum and thermal properties from given force constants (48 atoms): 11 s on 4 vCPUs (AMD EPYC).", "phonopy, phonon density of states from given force constants (48 atoms): 3 s on 4 vCPUs (AMD EPYC).", "phonopy, phonon dispersion from given force constants (48 atoms): 3 s on 4 vCPUs (AMD EPYC).", "Together these used 23 vCPU-hours."]}}